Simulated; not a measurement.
{"formula": "Tl3Ba2PaS6", "space_group": "C2/m", "property": "orbital make-up of the electronic states", "method": {"name": "r²SCAN+rVV10, with Löwdin's projections of the states", "program": "our DFT code", "known_error": "In our tests on 61 crystals, our DFT code and VASP agreed within 0.05 eV on a centre and 1 point on a share nine times in ten, but another choice of orbitals often changes a share by 10 to 60% of itself, and typically moves a centre by 0.1 eV, or by 0.3 for an early metal's d and 0.7 for a metal's p."}, "notes": ["Our DFT code projects the states on free atoms' orbitals, made orthogonal by Löwdin's method, and our own script averages over energy, so counts and shares are approximate.", "A shell's centre is the mean energy of the middle 80% of its filled states, over all its element's atoms, and its marks are the means around their 10% and 90% points. Its count includes its share of the bonds, so a formally empty shell has one too.", "In reality the 5f states of Pa are much changed by spin–orbit coupling and by correlation, which are left out, so their figures are only a rough guide.", "The shares of the highest filled and the lowest empty state are means over any states that are degenerate with them. Those within 0.3 eV can differ, since a flatter band nearby can outweigh that state.", "The rest of the states lies in shells that aren't named, such as most elements' outer s, or in no orbital, as between the atoms. Most metals' empty p shells aren't projected on, so their neighbours' counts and shares take in part of that weight.", "The empty d shell of Ba is projected on for the shares, and not for the counts.", "The d shells of Ba and Pa are wide enough to take in part of the neighbours' states, so their weight in the filled states can be too high.", "These states are calculated without spin–orbit coupling, which would split Ba 5p and Tl 6p.", "The remaining notes are on the crystal's structure and ground state.", "Few compounds of Pa have been made, so a missing competing phase is likelier than usual.", "The gap in r²SCAN+rVV10 is typically 20 to 30% too narrow, by our tests.", "With spin–orbit coupling a gap in r²SCAN+rVV10 is usually too narrow, so it needn't be nearer the real one than the gap without."], "values": {"filled_shells": {"Tl 6s": {"electrons_per_atom": 1.9, "centre_eV": -3.92, "lower_mark_eV": -5.1, "upper_mark_eV": -0.5}, "Tl 6p": {"electrons_per_atom": 0.9, "centre_eV": null, "lower_mark_eV": null, "upper_mark_eV": -1.1}, "Ba 5p": {"electrons_per_atom": 6.0, "centre_eV": -12.14, "lower_mark_eV": -12.8, "upper_mark_eV": -10.8}, "Pa 6d": {"electrons_per_atom": 2.8, "centre_eV": null, "lower_mark_eV": null, "upper_mark_eV": -1.0}, "Pa 5f": {"electrons_per_atom": 1.6, "centre_eV": -1.06, "lower_mark_eV": -3.0, "upper_mark_eV": -0.3}, "S 3p": {"electrons_per_atom": 4.8, "centre_eV": -1.63, "lower_mark_eV": -3.3, "upper_mark_eV": -0.6}}, "shares_within_0.3_eV_of_the_valence_band_top_percent": {"S 3p": 58, "Tl 6s": 21, "Pa 5f": 14, "Tl 6p": 2, "Ba 5d": 2, "Pa 6d": 1, "the rest": 3}, "shares_within_0.3_eV_of_the_conduction_band_bottom_percent": {"Pa 5f": 87, "Ba 5d": 5, "Tl 6p": 4, "S 3p": 2, "the rest": 2}, "shares_of_the_highest_filled_state_percent": {"S 3p": 52, "Pa 5f": 26, "Tl 6s": 18, "Tl 6p": 1, "the rest": 2}, "shares_of_the_lowest_empty_state_percent": {"Pa 5f": 85, "Ba 5d": 8, "Tl 6p": 5, "S 3p": 1, "the rest": 1}}, "structure": {"cell": {"a": 7.651, "b": 13.155, "c": 7.567, "beta": 109.02}, "sites": [["Tl", "2a", 0, 0, 0], ["Tl", "4g", 0, 0.3357, 0], ["Ba", "4h", 0, 0.1664, 0.5], ["Pa", "2d", 0, 0.5, 0.5], ["S", "4i", 0.2868, 0, 0.7236], ["S", "8j", 0.2132, 0.3576, 0.7091]], "relaxed_in": "r²SCAN+rVV10", "starting_structure": "a calculated one from the Alexandria database"}, "ground_state": {"method": "r²SCAN+rVV10", "program": "our DFT code", "energy_above_hull_meV_per_atom": 0, "magnetic_order": "none"}, "notes_on_the_results": {"notes": ["Part of Tl 6p lies far down, among the s bands, which pull its lower mark down to −11.7 eV, and can pull its centre too, which comes out at −3.52 eV, so neither is given as a value.", "Part of Pa 6d lies far down, among the s bands, which pull its lower mark down to −11.8 eV, and can pull its centre too, which comes out at −4.03 eV, so neither is given as a value.", "Energies are from the valence-band top, and states are counted down to −12 eV, or −17 for Tl 6s, Tl 6p, Ba 5p, Pa 6d and S 3p. A shell may have gaps between its marks, so its centre is a mean and needn't be a level. Weight in a distant band can pull a mark far out, and the centre too.", "The highest energy at which Ba 5p holds most of the states is −11.98 eV, with no empty range between that and the next filled states."]}, "run_times": {"this_property": ["Our DFT code, r²SCAN+rVV10 single point with density of states, 2 runs (12 atoms, 4×4×4 k-mesh, 648-point k-mesh for the density of states): 53 to 68 s each on 16 vCPUs (Intel Xeon).", "Of these, the runs added for the analysis of the shells (methods run: r²SCAN+rVV10) used 18 vCPU-minutes.", "Of these, the runs added for the analysis of the band edges (methods run: r²SCAN+rVV10) used 14 vCPU-minutes.", "A calculation may also rest on runs that weren't added for it."]}}